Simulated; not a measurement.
{"formula": "CaSeO4", "space_group": "I4_1/a", "property": "lattice thermal conductivity", "of": {"temperature_K": 600}, "method": {"name": "the phonons' Boltzmann equation with three-phonon, four-phonon and isotope scattering, and wave-like tunnelling between branches, on forces from r²SCAN", "program": "The DFT code, phono3py 4.13 and FourPhonon 1.3, with our own scripts for the force constants", "known_error": "In our test of r²SCAN near 300 K on 44 crystals that are bonded in three dimensions, it lay typically 13% above single crystals' measured values and 50% above polycrystals', and one in ten was off by a factor of 2."}, "notes": ["The crystal is taken as perfectly ordered, and any mixing of its elements on one kind of site, as in a solid solution, would usually lower the conductivity, and greatly if their masses differ widely.", "The conductivity is a mean over directions, for the perfect lattice as it is at 0 K, whether or not that survives to this temperature.", "The force constants were fitted to the forces in 118 randomly displaced supercells, with Born charges found by perturbation theory with r²SCAN.", "The strongest bonds set the cubic forces' share, which says little of a loosely held atom.", "The carriers' medians are weighted by the heat that each mode carries, and that of the free path needn't be the product of the other two. These medians follow whichever modes still carry the heat, so more scattering can raise them.", "Branches are counted from the lowest at each wavevector.", "The phonons' mesh has 810 wavevectors, and a listed mode's share of the heat is that of all its equivalent wavevectors together. The modes nearest Γ also stand for the longer waves that the mesh misses, so their shares, and those of the lowest frequencies, depend on the mesh.", "Tunnelling between branches is in the conductivity, and is left out of the shares of the heat and of the medians.", "The grains' walls are taken to scatter every phonon. The values by axis within one grain have the bulk crystal's tunnelling.", "Wavevectors q are in the reciprocal axes of the conventional cell.", "The remaining notes are on the crystal's structure and ground state.", "The gap in r²SCAN is typically 20 to 30% too narrow, by our tests."], "structure": {"origin_choice": 2, "cell": {"a": 5.055, "c": 11.631}, "sites": [["Ca", "4a", 0, 0.25, 0.125], ["Se", "4b", 0, 0.25, 0.625], ["O", "16f", 0.1319, 0.009, 0.7014]], "relaxed_in": "r²SCAN", "starting_structure": "a calculated one from the Materials Project"}, "values": {"conductivity_W_per_m_K": 2.3, "conductivity_by_axis_W_per_m_K": {"a": 2.5, "b": 2.5, "c": 1.9}, "isotopically_pure_conductivity_W_per_m_K": 2.3, "conductivity_in_100_nm_grains_W_per_m_K": 2.1, "conductivity_by_axis_within_one_100_nm_grain_W_per_m_K": {"a": 2.3, "b": 2.3, "c": 1.8}, "frequency_below_which_heat_is_carried_in_100_nm_grains_cm-1": {"50%": 93, "90%": 235}, "percent_of_heat_by_the_lowest_three_branches_in_100_nm_grains": 67, "lattice_thermal_diffusivity_mm2_per_s": 0.76, "isochoric_heat_capacity_MJ_per_m3_K": 3.03, "heat_carriers": {"median_free_path_nm": 5.3, "median_speed_km_per_s": 3.0, "median_lifetime_ps": 1.7, "percent_of_heat_capacity_that_carries_half_the_heat": 1.8}, "frequency_below_which_heat_is_carried_cm-1": {"50%": 89, "90%": 218}, "percent_of_heat_by_frequency_cm-1": {"0 to 50": 24, "50 to 100": 35, "100 to 150": 21, "150 to 200": 8, "200 to 250": 4, "250 to 300": 1, "300 to 350": 0, "350 to 400": 2, "over 400": 5}, "percent_of_heat_by_branch": {"1": 23, "2": 22, "3": 25, "4": 4, "5": 5, "6": 4, "7 to 36": 17}, "modes_that_carry_the_most_heat": [{"branch": 3, "at": "q = (1/9, 0, 0)", "equivalent_wavevectors": 4, "frequency_cm-1": 46, "speed_km_per_s": 6.3, "lifetime_ps": 7.0, "percent_of_heat": 4.3}, {"branch": 3, "at": "q = (1/9, 0, 1/5)", "equivalent_wavevectors": 8, "frequency_cm-1": 55, "speed_km_per_s": 5.8, "lifetime_ps": 3.9, "percent_of_heat": 3.1}, {"branch": 2, "at": "q = (1/9, 0, 0)", "equivalent_wavevectors": 4, "frequency_cm-1": 25, "speed_km_per_s": 4.2, "lifetime_ps": 8.8, "percent_of_heat": 2.4}, {"branch": 1, "at": "q = (1/9, 1/9, 0)", "equivalent_wavevectors": 4, "frequency_cm-1": 33, "speed_km_per_s": 4.0, "lifetime_ps": 11, "percent_of_heat": 2.1}, {"branch": 2, "at": "q = (1/9, 0, 1/5)", "equivalent_wavevectors": 8, "frequency_cm-1": 33, "speed_km_per_s": 3.7, "lifetime_ps": 5.7, "percent_of_heat": 1.9}, {"branch": 1, "at": "q = (1/9, 0, 1/5)", "equivalent_wavevectors": 8, "frequency_cm-1": 28, "speed_km_per_s": 3.0, "lifetime_ps": 8.2, "percent_of_heat": 1.8}, {"branch": 3, "at": "q = (0, 0, 1/5)", "equivalent_wavevectors": 2, "frequency_cm-1": 31, "speed_km_per_s": 5.4, "lifetime_ps": 10, "percent_of_heat": 1.6}, {"branch": 3, "at": "q = (1/9, 1/9, 1/5)", "equivalent_wavevectors": 8, "frequency_cm-1": 71, "speed_km_per_s": 5.7, "lifetime_ps": 2.2, "percent_of_heat": 1.6}], "heat_capacity_weighted_anharmonic_linewidth_percent_of_frequency": 3.6, "cubic_forces_at_classical_thermal_displacements_percent_of_harmonic": 21, "four_phonon_percent_of_heat_carrying_phonons_scattering": 11, "tunnelling_percent_of_conductivity": 20}, "ground_state": {"method": "r²SCAN", "program": "dft", "energy_above_hull_meV_per_atom": 0, "magnetic_order": "none"}, "notes_on_the_results": {"notes": ["The conductivity would be 12% higher without four-phonon scattering, and unchanged in the relaxation-time approximation.", "Our own correction for the longest sound waves, which phono3py's mesh samples poorly, gives 8% of the conductivity.", "Tunnelling isn't calculated again for the mean values without four-phonon scattering, with one isotope of each element and in grains, but is held at 0.47 W/(m K).", "By the fitted force constants, the lowest optical mode at Γ is 149 cm⁻¹, moving the atoms mostly perpendicular to c, with 41% of its kinetic energy on Se, 31% on O and 28% on Ca; and the lowest mode of the waves that double the cell, at the zone-boundary point q = (0, 0, 1), is 80 cm⁻¹, moving the atoms mostly perpendicular to c, with 38% of its kinetic energy on Se, 36% on O and 25% on Ca.", "A separate calculation of its harmonic spectrum, by frozen waves, found no imaginary mode at its own wavevectors."]}, "run_times": {"this_property": ["Drawing of randomly displaced supercells: 2 s on 4 vCPUs (AMD EPYC).", "r²SCAN single point, 44 runs: from 7 s (60 atoms, 6 k-points) to 22 s (60 atoms, 12 k-points) on 16 vCPUs (AMD EPYC), summing to 8.9 min.", "r²SCAN single point, 78 runs: from 11 s (36 atoms, 2×2×2 k-mesh) to 33 s (48 atoms, 2×2×2 k-mesh) on 4 vCPUs (AMD EPYC), summing to 26 min.", "r²SCAN DFPT permittivity and Born charges with their ground state (12 atoms, 75 k-points, further k-points of its own for the field's response): 11 s on 16 vCPUs (AMD EPYC).", "phono3py and FourPhonon, phonon Boltzmann transport with three-phonon scattering and randomly sampled four-phonon processes, after a fit of force constants to given forces (12 atoms, 810 three-phonon q-points): 4.2 min on 16 vCPUs (AMD EPYC).", "Together these used 5.3 vCPU-hours."]}}